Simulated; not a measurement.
{"formula": "BeSO4·4H2O", "space_group": "I-4c2", "property": "relaxed structure and formation energy", "method": {"name": "r²SCAN+rVV10", "program": "dft", "known_error": "On molecular and organic crystals with hydrogen in our tests, none with a Hubbard U, it put 14 formation energies 0.1 eV per atom below their measured enthalpies, and made volumes 5% too small, on average. Its competing phases and elements may have used any of our builds. Put on one zero, their energies agreed within 0.13 meV per atom in nine of ten, but about one magnetic run in fifty ended in another state."}, "notes": ["A learned potential took the relaxation's first steps, and DFT finished it. No distortion of lower symmetry was looked for, except any that an order of spins or orbitals brings, so the crystal may be unstable against one.", "The hull is built from a list of measured and predicted phases of these elements, in the same method. Most of those were relaxed by a learned potential and then loosely by DFT, which in a few left the potential's cell as it was.", "The formation energy leaves out zero-point energy, which matters with so much hydrogen.", "The cohesive energy is relative to free atoms, and not to free molecules.", "A label such as H1 counts that element's sites, in the structure's order.", "The formation energy is relative to hcp Be, H₂ molecules, orthorhombic S₈ and O₂ molecules.", "Our list of phases has no other structure of this formula, so none was compared.", "In a crystal of molecules, the gap in r²SCAN+rVV10 was typically 35 to 45% narrower than by G₀W₀ in our tests."], "structure": {"cell": {"a": 8.021, "c": 10.41}, "sites": [["Be", "4b", 0, 0, 0], ["H", "16i", 0.0426, 0.2314, 0.1182], ["H", "16i", 0.1269, 0.218, 0.3856], ["S", "4c", 0, 0.5, 0.25], ["O", "16i", 0.0847, 0.373, 0.6698], ["O", "16i", 0.1047, 0.1374, 0.0787]], "relaxed_in": "r²SCAN+rVV10", "before_relaxation": {"source": "a measured one from the Crystallography Open Database", "space_group": "I-4c2", "cell": {"a": 7.999, "c": 10.705}, "sites": [["Be", "4b", 0, 0, 0], ["H", "16i", 0.0417, 0.2301, 0.1182], ["H", "16i", 0.1259, 0.2161, 0.3864], ["S", "4c", 0, 0.5, 0.25], ["O", "16i", 0.0848, 0.3738, 0.672], ["O", "16i", 0.1041, 0.1368, 0.0784]]}}, "values": {"formation_energy_eV_per_atom": -1.404, "energy_above_hull_meV_per_atom": 0, "cohesive_energy_eV_per_atom": 4.1, "band_gap_eV": 6.07, "gap_is_direct": false, "least_direct_gap_eV": 6.2, "density_g_per_cm3": 1.76, "volume_Å3_per_atom": 9.3, "magnetic_order": "none", "dimensions_of_bonding": 0, "is_polar": false, "nearest_neighbours_Å": {"H–O": 0.99, "S–O": 1.48, "Be–O": 1.61}, "neighbours": {"Be": "4 O at 1.61 Å [BeO₄ tetrahedron, angles 105 to 119°]", "H1": "1 O at 0.99 Å, facing 1 O at 1.62 Å (O–H···O 171°)", "H2": "1 O at 0.99 Å, facing 1 O at 1.68 Å (O–H···O 175°)", "S": "4 O at 1.48 Å", "O1": "1 S at 1.48 Å", "O2": "2 H at 0.99 Å (112° apart) and 1 Be at 1.61 Å"}, "lowest_mixture_of_other_formulas": [{"formula": "H2O", "space_group": "R-3", "share_of_atoms": 0.667, "formation_energy_eV_per_atom": -1.067, "structure_is_from": "the Materials Project"}, {"formula": "BeSO4", "space_group": "I-4", "share_of_atoms": 0.333, "formation_energy_eV_per_atom": -2.019, "structure_is_from": "the Materials Project"}], "energy_above_that_mixture_meV_per_atom": -20}, "measured": ["Measured at an unlisted temperature: a = 7.999 Å and c = 10.705 Å (Kellersohn et al., Acta Crystallographica B, 1994; COD 2101139). The relaxed volume is 2.2% smaller. In the measured cell, the relaxed fractional coordinates put every atom within 0.03 Å of its measured place.", "Measured: density 1.713 g/cm³ (tetragonal, 283.65 K).", "Measured: density 1.713 g/cm³ (tetragonal).", "Measured: formation enthalpy -2423.8 kJ/mol for BeSO4(H2O)4 (tetragonal, 298.15 K).", "Measured: formation enthalpy -2423.8 kJ/mol for BeSO4(H2O)4 (298 K).", "Measured: volume 9.49 Å³/atom (diffraction).", "Measured: volume 9.55 Å³/atom (diffraction)."], "notes_on_the_results": {"notes": ["The strongest bonds, judged by their lengths, form separate BeO₄H₈ and SO₄ groups, and the shortest contact between those is H–O at 1.62 Å. Between atoms other than H it is O–O at 2.60 Å.", "The relaxed crystal is itself among the listed phases, one from the Materials Project, and the Materials Project or the COD lists a sample in its space group.", "No moments survive from a start with parallel spins.", "The band gap is indirect, from the zone-boundary point k = (0.5, 0.5, 0) to Γ. The least direct gap lies at Γ. Here k is in the reciprocal axes of the conventional cell."]}, "run_times": {"relaxation_and_ground_state": ["The learned potential PET-MAD, first guess at the structure, which DFT may not use (36 atoms): 25 s on 4 vCPUs (AMD EPYC).", "r²SCAN+rVV10 single point (36 atoms, 3×3×3 k-mesh, spin-polarised): 16 s on 4 vCPUs (Intel Xeon 6975P-C).", "r²SCAN+rVV10 relaxation, 2 runs (36 atoms): 34 s (5×5×5 k-mesh, 2 steps) and 50 s (3×3×3 k-mesh, 9 steps) on 4 vCPUs (Intel Xeon).", "r²SCAN+rVV10 single point with band energies, 2 runs (36 atoms, 3×3×3 k-mesh): 9 s (bands at 7 k-points) and 17 s (bands at 38 k-points) on 4 vCPUs.", "Together these used 10 vCPU-minutes."]}}